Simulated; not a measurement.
{"formula": "Ba2Sc3Sn4", "space_group": "P2_1/c", "property": "relaxed structure and formation energy", "method": {"name": "r²SCAN", "program": "dft", "known_error": "On alloys and other crystals with few anions or none in our tests, it missed measured formation enthalpies by 0.05 eV per atom and volumes by 1.5% on average. Its competing phases and elements may have used any of our builds. Put on one zero, their energies agreed within 0.13 meV per atom in nine of ten, but about one magnetic run in fifty ended in another state."}, "notes": ["The values with spin–orbit coupling rest on a further run, with no atom moved and the spins started along c. All the others leave it out.", "The hull is built from a list of measured and predicted phases of these elements, in the same method. Most of those were relaxed by a learned potential and then loosely by DFT, which in a few left the potential's cell as it was.", "In our tests the cohesive energies of 22 transition metals missed by 0.4 eV per atom on average, and a compound carries its elements' errors in proportion.", "The states at the Fermi level are averaged over about 0.1 eV.", "A label such as Sc1 counts that element's sites, in the structure's order.", "Our list of phases has no other structure of this formula, so none was compared.", "r²SCAN puts grey tin, the reference for Sn, about 0.1 eV per atom too far below white tin, the metal (against the real difference in Mehl et al., arXiv:2010.07168). So a metal's formation energy can be about 0.1 eV too high for each Sn atom, as our fit to measured intermetallics also finds, with a wide scatter. That changes its energy above the hull only where elemental Sn is a competing phase.", "r²SCAN can give a metal moments that are too large, or that the real one lacks, and can choose the wrong order."], "caution": "Some of these results are doubtful; see the notes after them.", "structure": {"cell": {"a": 8.318, "b": 8.363, "c": 8.042, "beta": 107.85}, "sites": [["Ba", "4e", 0.3175, 0.1674, 0.4426], ["Sc", "2a", 0, 0, 0], ["Sc", "4e", 0.242, 0.6639, 0.2475], ["Sn", "4e", -0.0044, 0.1309, 0.6364], ["Sn", "4e", 0.4026, 0.5493, 0.6193]], "relaxed_in": "r²SCAN", "before_relaxation": {"source": "a guess, made by putting other elements into a known structure and scaling its cell", "space_group": "P2_1/c", "cell": {"a": 8.248, "b": 8.367, "c": 7.946, "beta": 107.92}, "sites": [["Ba", "4e", 0.3127, 0.1767, 0.4422], ["Sc", "2a", 0, 0, 0], ["Sc", "4e", 0.2516, 0.6648, 0.2481], ["Sn", "4e", 0.003, 0.133, 0.6399], ["Sn", "4e", 0.4121, 0.54, 0.6406]]}}, "values": {"formation_energy_eV_per_atom": -0.714, "energy_above_hull_meV_per_atom": 76, "cohesive_energy_eV_per_atom": 3.96, "band_gap_eV": 0.0, "states_at_fermi_level_per_eV_per_atom": 0.22, "unenhanced_sommerfeld_coefficient_mJ_per_K2_per_mol_of_atoms": 0.52, "density_g_per_cm3": 5.52, "volume_Å3_per_atom": 29.59, "magnetic_order": "ferromagnetic", "kind_of_order_is_decided_in_this_method": false, "net_moment_μB_per_formula_unit": 0.9, "formation_energy_with_spin_orbit_eV_per_atom": -0.716, "band_gap_with_spin_orbit_eV": 0.0, "states_at_fermi_level_with_spin_orbit_per_eV_per_atom": 0.23, "dimensions_of_bonding": 3, "is_polar": false, "nearest_neighbours_Å": {"Sc–Sn": 2.98, "Sn–Sn": 2.98, "Ba–Sn": 3.42}, "neighbours": {"Ba": "7 Sn at 3.42 to 3.71 Å, 4 Sc at 3.88 to 4.00 Å and 1 Ba at 4.02 Å", "Sc1": "6 Sn (2 at 3.11, 2 at 3.21 and 2 at 3.28 Å), 4 Sc (2 at 3.54 and 2 at 3.67 Å) and 4 Ba (2 at 3.96 and 2 at 3.98 Å)", "Sc2": "6 Sn at 2.98 to 3.34 Å, 2 Sc at 3.54 and 3.67 Å and 2 Ba at 3.88 and 4.00 Å", "Sn1": "5 Sc at 2.98 to 3.28 Å, 1 Sn at 3.12 Å and 3 Ba (1 at 3.47, 1 at 3.50 and 1 at 3.52 Å)", "Sn2": "1 Sn at 2.98 Å, 4 Sc at 3.03 to 3.34 Å and 4 Ba at 3.42 to 3.71 Å"}, "lowest_mixture_of_other_formulas": [{"formula": "BaSn", "space_group": "Cmcm", "share_of_atoms": 0.444, "formation_energy_eV_per_atom": -0.846, "structure_is_from": "the Materials Project"}, {"formula": "Sc5Sn3", "space_group": "P6_3/mcm", "share_of_atoms": 0.381, "formation_energy_eV_per_atom": -0.753, "structure_is_from": "the Materials Project"}, {"formula": "Sc6Sn5", "space_group": "Ibam", "share_of_atoms": 0.175, "formation_energy_eV_per_atom": -0.729, "structure_is_from": "the Materials Project"}], "energy_above_that_mixture_meV_per_atom": 76}, "notes_on_the_results": {"notes": ["DFT reaches this structure both by itself and after a learned potential has taken the relaxation's first steps. No distortion of lower symmetry was looked for, except any that an order of spins or orbitals brings, so the crystal may be unstable against one.", "The formation energy is relative to bcc Ba, hcp Sc (ferromagnetic in r²SCAN, unlike the real metal; the moments lower that metal by about 40 meV per Sc atom) and grey Sn.", "The magnetic order is undecided, since the lowest states are too close to rank with confidence.", "It has no gap, as the valence and conduction bands overlap, by at least 0.24 eV.", "With spin–orbit coupling it has no gap, as the valence and conduction bands, of both spins together, overlap by at least 0.13 eV. Without it there is none, as they overlap by at least 0.14 eV. The two overlaps come from different k-points, so a change in them needn't all be the coupling's."]}, "run_times": {"relaxation_and_ground_state": ["The learned potential PET-MAD, first guess at the structure, which DFT may not use (18 atoms): 11 s on 4 vCPUs (Intel Xeon).", "r²SCAN single point, 15 runs: from 9 s (18 atoms, 3×3×3 k-mesh, spin-polarised) to 2.0 min (72 atoms, 24 k-points, spin-polarised, light settings) on 16 vCPUs, summing to 9.2 min.", "r²SCAN relaxation, 2 runs (18 atoms, spin-polarised): 32 s (36 k-points, 5 steps) and 44 s (72 k-points, 6 steps) on 16 vCPUs (AMD EPYC).", "r²SCAN single point with band energies, 4 runs (18 atoms, 180 k-points, spin-polarised): from 49 s (bands at 22 k-points) to 92 s (bands at 161 k-points) on 16 vCPUs, summing to 4.7 min.", "r²SCAN single point with density of states (18 atoms, 36 k-points, 288-point k-mesh for the density of states, spin-polarised): 49 s on 16 vCPUs (Intel Xeon).", "r²SCAN+SOC single point with density of states (18 atoms, 36 k-points, 288-point k-mesh for the density of states): 11 min on 16 vCPUs (AMD EPYC).", "r²SCAN+SOC single point with band energies (18 atoms, 36 k-points, bands at 20 k-points): 74 s on 16 vCPUs (AMD EPYC).", "Together these used 7.4 vCPU-hours."]}}